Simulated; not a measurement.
{"formula": "SrNi(CN)4·5H2O", "space_group": "C2/m", "property": "surface energy and band edges", "of": {"face": "(0 0 1)", "terminations": ["CN, with NiC2N2 at 0.20 Å beneath it as cut", "2 H, with 2 H at 0.16 Å and H at 0.42 Å beneath it as cut"]}, "method": {"name": "r²SCAN+rVV10 on a slab", "program": "dft"}, "notes": ["The cut breaks only hydrogen bonds, 7.7 H···N (1.77 to 2.25 Å) per nm², for the two new faces together.", "The slab's two sides differ, so its energy and stress are their means, and any pair of numbers is in the order of the terminations.", "The slab is bare and stoichiometric. A learned potential (PET-OMat) chose its cut.", "The remaining notes are on the crystal's structure and ground state.", "The gap in r²SCAN+rVV10 is typically 20 to 30% too narrow, by our tests."], "caution": "Some of these results are doubtful; see the notes after them.", "structure": {"cell": {"a": 10.313, "b": 15.148, "c": 6.834, "beta": 97.14}, "sites": [["Sr", "4g", 0, 0.3716, 0], ["Ni", "2a", 0, 0, 0], ["Ni", "2c", 0, 0, 0.5], ["C", "4g", 0, 0.1208, 0], ["C", "4h", 0, 0.121, 0.5], ["C", "4i", 0.173, 0, 0.4742], ["C", "4i", 0.1732, 0, 0.9655], ["O", "4i", 0.4934, 0, 0.2514], ["O", "8j", 0.1534, 0.3193, 0.3156], ["O", "8j", 0.188, 0.3232, 0.8021], ["N", "4g", 0, 0.1975, 0], ["N", "4h", 0, 0.1978, 0.5], ["N", "4i", 0.2845, 0, 0.9508], ["N", "4i", 0.2849, 0, 0.4653], ["H", "4i", 0.4165, 0, 0.3229], ["H", "4i", 0.4297, 0, 0.6496], ["H", "8j", 0.1024, 0.2789, 0.3889], ["H", "8j", 0.1902, 0.3619, 0.4124], ["H", "8j", 0.2157, 0.2641, 0.7694], ["H", "8j", 0.2693, 0.3534, 0.8428]], "relaxed_in": "r²SCAN+rVV10", "starting_structure": "a measured one from the Crystallography Open Database", "slab": {"atoms": 150, "thickness_A": 20.3, "surface_cell": {"a": 9.16, "b": 9.16, "gamma": 111.5}}}, "values": {"mean_surface_energy_J_per_m2": null, "ionisation_energy_eV": null, "electron_affinity_eV": null}, "ground_state": {"method": "r²SCAN+rVV10", "program": "dft", "energy_above_hull_meV_per_atom": 178, "magnetic_order": "none"}, "notes_on_the_results": {"notes": ["As cut, the slab seems to have an electric field inside, from a polar cut or from charge that passes between its sides, and it wasn't relaxed. Another termination of this face needn't have one. Such a field tilts a slab's levels, and makes its energy depend on its thickness. So its figures are unreliable, and none is given as a value.", "The remaining notes are on the crystal's structure and ground state.", "Its volume ends 5% smaller than in the measured structure from which it began. The calculation leaves out thermal and zero-point expansion."], "on_the_method": {"known_error": "None applies, since it gives no value."}}, "run_times": {"this_property": ["The learned potential PET-OMat, first guess at the structure, which DFT may not use (50 atoms): 20 s on 4 vCPUs (AMD EPYC).", "The learned potential PET-OMat, screening and relaxations of candidate slabs, 6 runs: from 25 s (at most 128 atoms) to 32 min (at most 200 atoms, 1 face) on 16 vCPUs, summing to 83 min.", "r²SCAN+rVV10 relaxation in a fixed cell, 6 runs (cell with vacuum): from 46 s (100 atoms, 6 k-points, 9 steps) to 6.0 min (300 atoms, 4 k-points, 10 steps) on 16 vCPUs (AMD EPYC), summing to 15 min.", "r²SCAN+rVV10 single point, 17 runs: from 9 s (50 atoms, 24 k-points) to 3.3 min (150 atoms, 36 k-points, cell with vacuum) on 16 vCPUs, summing to 20 min.", "r²SCAN+rVV10 single point with band energies, 5 runs: from 5 s (50 atoms, 24 k-points, bands at 1 k-point) to 5.0 min (300 atoms, 6 k-points, bands at 14 k-points, cell with vacuum) on 16 vCPUs (AMD EPYC), summing to 11 min.", "HSE06 single point (50 atoms, 24 k-points): 22 s on 32 vCPUs (AMD EPYC).", "HSE06 single point, 2 runs (cell with vacuum): 80 s (100 atoms, 4 k-points) and 4.2 min (200 atoms, 2 k-points) on 16 vCPUs (AMD EPYC).", "Together these used 36 vCPU-hours.", "These runs were for 5 cuts of its faces together."]}}